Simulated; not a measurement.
{"formula": "Tl6O2Se", "space_group": "P31m", "property": "effective masses", "method": {"name": "r²SCAN+rVV10 without spin–orbit coupling or phonons, as the bare bands' conductivity masses, averaged over each edge's carriers at 300 K", "program": "The DFT code and BoltzTraP2 26.3.1", "known_error": "In our tests against HSE06 with spin–orbit coupling, r²SCAN's mean masses were 8% off for the electrons of 12 semiconductors and 13% off for the holes of nine, which were mostly too light."}, "notes": ["A carrier's mass is the harmonic mean over directions.", "The distance to the next band is the least at one k-point, among the states within 0.1 eV of the edge.", "Spin–orbit coupling on its heavy atoms can change the masses markedly.", "The remaining notes are on the crystal's structure and ground state.", "Without spin–orbit coupling, a narrow gap in r²SCAN+rVV10 of a compound of Sb, Te, Hg or Tl can be too wide as well as too narrow.", "With spin–orbit coupling a gap in r²SCAN+rVV10 is usually too narrow, so it needn't be nearer the real one than the gap without."], "caution": "The crystal's structure or ground state is in some doubt; see the notes after the results.", "values": {"electron_mass_mₑ": 0.36, "electron_masses_by_direction_mₑ": {"in the ab plane": 0.31, "along c": 0.54}, "electron_density_of_states_mass_mₑ": 0.36, "effective_density_of_conduction_states_at_300_K_per_cm3": 5.4e+18, "conduction_bottom_at": "Γ", "distance_to_the_next_conduction_band_eV": 0.32, "hole_mass_mₑ": 0.42, "hole_masses_by_direction_mₑ": {"in the ab plane": 0.49, "along c": 0.34}, "hole_density_of_states_mass_mₑ": 1.1, "effective_density_of_valence_states_at_300_K_per_cm3": 2.8e+19, "valence_top_at": "L", "distance_to_the_next_valence_band_eV": 0.55}, "structure": {"cell": {"a": 6.461, "c": 6.373}, "sites": [["Tl", "3c", 0.3371, 0, 0], ["Tl", "3c", 0.5732, 0, 0.4843], ["O", "2b", "1/3", "2/3", 0.209], ["Se", "1a", 0, 0, 0.3442]], "relaxed_in": "r²SCAN+rVV10", "starting_structure": "a calculated one, made by putting other elements into a structure from the Materials Project or the Crystallography Open Database and relaxing it with the learned potential PET-OMat"}, "ground_state": {"method": "r²SCAN+rVV10", "program": "dft", "energy_above_hull_meV_per_atom": 38, "magnetic_order": "none"}, "notes_on_the_results": {"notes": ["The remaining notes are on the crystal's structure and ground state.", "The crystal's relaxation moved far from the starting structure."]}, "run_times": {"this_property": ["r²SCAN+rVV10 single point with band energies (9 atoms, 5×5×5 k-mesh, bands at 44 k-points): 22 s on 4 vCPUs (Intel Xeon).", "r²SCAN+rVV10 single point with band energies, 5 runs (9 atoms, 5×5×5 k-mesh): from 9 s (bands at 154 k-points) to 25 s (bands at 320 k-points) on 16 vCPUs (Intel Xeon), summing to 90 s.", "BoltzTraP2, band interpolation and Boltzmann transport (9 atoms, 3 bands, 660 irreducible k-points): 25 s on 4 vCPUs (AMD EPYC).", "Together these used 27 vCPU-minutes."]}}